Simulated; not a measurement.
{"formula": "Cu2ZrSn2S5", "space_group": "C2/m", "property": "spin–orbit splittings at the band edges", "method": {"name": "r²SCAN with spin–orbit coupling", "program": "dft", "known_error": "In our tests on 11 semiconductors with no atom heavier than tellurium, r²SCAN's split-off energies were typically 5% under the measured ones (in Carrier and Wei, arXiv:cond-mat/0403409), while its gaps are usually too narrow, and its spin splittings have had only one test against measurement (Sakano et al., arXiv:1205.3005)."}, "notes": ["The bands, and so the gap, were made self-consistent with spin–orbit coupling, with no atom moved.", "The crystal has an inversion, which with time reversal keeps every level twofold, so no band's spins are split.", "Coordinates of k are in the reciprocal axes of the conventional cell.", "The remaining notes are on the crystal's structure and ground state.", "r²SCAN puts Cu's and Ag's filled d levels too high, so such a compound's gap is typically 0.6 to 1.1 eV too narrow, and can close."], "values": {"r²SCAN_gap_without_the_coupling_eV": 0.36, "r²SCAN_gap_with_the_coupling_eV": 0.34, "valence_top_at": "zone-boundary point k = (1, 0, 0)", "conduction_bottom_at": "near k = (0.01, 0.47, −0.01)", "valence_spin_splitting_meV": 0, "valence_spin_splitting_coefficient_α_eV_Å": 0, "conduction_spin_splitting_meV": 0, "conduction_spin_splitting_coefficient_α_eV_Å": 0}, "structure": {"cell": {"a": 13.517, "b": 3.817, "c": 9.175, "beta": 119.58}, "sites": [["Cu", "4i", 0.4596, 0, 0.7171], ["Zr", "2a", 0, 0, 0], ["Sn", "4i", 0.1786, 0, 0.6498], ["S", "2d", 0, 0.5, 0.5], ["S", "4i", 0.152, 0, 0.3252], ["S", "4i", 0.3819, 0, 0.0329]], "relaxed_in": "r²SCAN", "starting_structure": "a calculated one, made by putting other elements into a structure from the Materials Project or the Crystallography Open Database and relaxing it with the learned potential PET-OMat"}, "ground_state": {"method": "r²SCAN", "program": "dft", "energy_above_hull_meV_per_atom": 52, "magnetic_order": "none"}, "notes_on_the_results": {"notes": ["Without the coupling, neither edge is a threefold level that lies clear of the other bands, so no split-off energy is given."]}, "run_times": {"this_property": ["r²SCAN+SOC single point with band energies (10 atoms, 81 k-points, with a search for the band edges over many further k-points): 13 s on 16 vCPUs (AMD EPYC)."]}}